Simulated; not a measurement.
{"material": "amorphous Si₈₆Ca₈B₆ oxynitride with 35% N", "family": "silicate glasses and oxynitrides", "design": {"base": "Si", "second": "B", "second_percent": 6, "third": "Ca", "third_percent": 8, "fourth": null, "fourth_percent": 0, "nitrogen": 35}, "nominal_atomic_percent": {"B": 2.3, "Ca": 3.07, "N": 21.58, "O": 40.08, "Si": 32.97}, "method": "One cell of this glass, which learned potentials quenched from the melt and DFT then relaxed. One cell's values scatter about the glass's. Springs kept the hot anions from pairing. So fast a quench leaves more disorder than a real glass has, and the composition may really crystallise or unmix. VASP then calculated the cells in r²SCAN+rVV10 at one k-point, without spin. A learned potential proposes how the ions follow a strain or a field, and directions in which it slides are pinned. That can leave one cell's modulus a fifth too high. The moduli are Voigt's averages, an upper bound. Neighbours are counted within 1.32 times the cation's usual distance to its three nearest anions, and their means are over the cations. The mean bond length averages each kind of bond's median. The formation energy is from the elements' crystals and molecules, with no correction. The electrons' responses are plain r²SCAN's. The spectrum is of independent electrons on a finer mesh, with the empty bands raised by HSE06's shift. Tauc's line is fitted where α is 30,000 to 200,000 per cm, and no gap is given where it ends well below the cells' lowest transitions. The index is at 633 nm, from ε∞ in a finite field, with that spectrum's dispersion.", "check_against_measurements": {"summary": "Against measurements on dense films and bulk glasses of oxides and oxynitrides, this method's mean error, and its root-mean-square error in a change, were: density 1% low and 5% (45 cases); Young's modulus 18% low and 21% (29 cases); index 1% high and 3% (34 cases); dielectric constant κ 3% low and 37% (76 cases); Tauc gap 13% low and 23% (31 cases, and 1 with no value). Over amorphous materials of all sorts, they were 1% high and 2% for 50 bond lengths, and 1% high and 13% for 53 coordination numbers. No formation energy or thermal conductivity was compared.", "properties": {"density": {"bar": "met", "least_change_taken_as_resolved": "12%"}, "Young's modulus": {"bar": "missed, with an error in a change of 21% (23% among films), against a bar of 11% and 64% for predicting no change", "least_change_taken_as_resolved": "26%"}, "refractive index": {"bar": "missed, with an error in a change of 4.1% among films, against a bar of 3.5% and 19% for predicting no change", "least_change_taken_as_resolved": "7%"}, "dielectric constant κ": {"bar": "missed, with an error in a change of 37% (45% among films), against a bar of 15% and 90% for predicting no change", "least_change_taken_as_resolved": "45%"}, "Tauc gap": {"bar": "missed, with an error in a change of 23%, against a bar of 9% and 39% for predicting no change", "least_change_taken_as_resolved": "26%"}, "mean bond length": {"bar": "missed, with an error in a change of 2.7% among films, against a bar of 2% and 22% for predicting no change", "least_change_taken_as_resolved": "4%"}, "mean coordination number": {"bar": "missed, with an error in a change of 13% (15% among films), against a bar of 10% and 69% for predicting no change", "least_change_taken_as_resolved": "17%"}}}, "atoms_in_the_cell": {"B": 3, "Ca": 3, "N": 21, "O": 40, "Si": 32}, "density_g_per_cm3": 2.563, "youngs_modulus_gpa": 112.954, "mean_coordination": 4.026, "mean_bond_length_angstrom": 1.739, "formation_energy_ev_per_atom": -2.23, "bulk_modulus_gpa": 75.342, "shear_modulus_gpa": 45.177, "failures": [], "structure_from_the_learned_potential": {"cubic_cell_side_angstrom": 10.894, "positions_angstrom": {"B": [[4.371, 6.595, 8.007], [7.357, 2.386, 5.56], [2.304, 4.683, 5.4]], "Ca": [[9.614, 0.383, 9.205], [7.938, 3.44, 0.146], [9.672, 0.545, 5.209]], "N": [[3.146, 6.87, 8.714], [3.672, 4.305, 10.035], [10.221, 2.713, 9.554], [5.98, 9.667, 6.007], [6.308, 3.168, 9.275], [10.112, 5.807, 5.254], [0.101, 10.624, 0.489], [7.445, 9.348, 3.108], [6.649, 1.796, 6.641], [2.094, 5.635, 0.487], [5.508, 0.498, 8.401], [10.596, 6.856, 7.861], [3.185, 9.235, 5.261], [8.396, 6.33, 9.897], [6.014, 5.131, 0.239], [6.69, 3.404, 2.23], [2.706, 3.848, 4.537], [10.79, 7.418, 0.62], [3.865, 3.692, 1.923], [7.907, 7.121, 1.323], [10.463, 4.148, 7.026]], "O": [[4.266, 9.717, 10.324], [6.644, 9.917, 0.525], [5.311, 8.164, 4.218], [6.078, 0.701, 2.385], [4.172, 2.7, 7.623], [1.853, 5.553, 6.284], [1.034, 10.829, 5.052], [2.445, 1.496, 3.203], [6.002, 7.71, 10.233], [2.687, 0.771, 6.635], [7.876, 10.569, 7.707], [10.008, 9.468, 7.726], [7.414, 1.676, 4.356], [0.906, 8.865, 9.522], [0.507, 5.807, 2.764], [10.235, 1.447, 7.207], [4.705, 7.268, 6.829], [1.574, 2.781, 8.005], [9.732, 7.731, 3.166], [7.959, 7.877, 7.73], [2.987, 0.785, 9.142], [3.876, 9.527, 7.707], [4.864, 8.271, 1.598], [10.081, 2.288, 1.21], [10.785, 0.626, 3.05], [10.503, 4.71, 0.544], [8.481, 9.37, 5.503], [1.395, 9.112, 7.043], [8.211, 5.424, 7.27], [3.132, 7.306, 3.234], [7.531, 7.259, 4.35], [5.322, 5.642, 8.433], [9.276, 8.906, 10.38], [4.862, 2.317, 3.987], [5.326, 5.888, 2.719], [8.144, 3.518, 5.524], [0.981, 7.726, 4.544], [8.545, 0.398, 1.583], [1.61, 2.955, 0.45], [1.943, 9.704, 2.945]], "Si": [[0.548, 5.941, 1.142], [2.839, 4.0, 0.616], [10.731, 6.729, 3.944], [2.133, 10.23, 6.159], [5.335, 4.485, 9.608], [9.151, 7.398, 0.148], [5.49, 4.499, 1.842], [4.722, 7.368, 2.941], [8.79, 6.576, 8.237], [1.442, 0.261, 3.478], [8.538, 9.214, 7.102], [9.081, 4.657, 6.13], [10.146, 0.677, 1.528], [6.426, 0.096, 7.031], [0.373, 8.455, 8.059], [2.325, 8.475, 3.992], [10.815, 2.764, 7.961], [6.274, 2.1, 3.185], [0.027, 3.161, 0.102], [8.14, 7.772, 2.918], [5.406, 8.927, 0.232], [7.171, 10.51, 1.932], [6.921, 6.539, 10.882], [3.422, 2.833, 3.426], [0.013, 9.067, 10.869], [6.846, 8.801, 4.68], [5.686, 2.208, 8.074], [4.476, 8.803, 6.331], [0.254, 5.672, 6.682], [2.877, 5.812, 9.89], [2.835, 1.815, 7.87], [4.148, 10.544, 8.943]]}}, "structure_relaxed_by_dft": {"cubic_cell_side_angstrom": 10.875, "positions_angstrom": {"B": [[4.361, 6.58, 7.975], [7.33, 2.382, 5.554], [2.304, 4.652, 5.4]], "Ca": [[9.566, 0.381, 9.202], [7.915, 3.403, 0.168], [9.667, 0.555, 5.207]], "N": [[3.131, 6.853, 8.674], [3.68, 4.307, 10.027], [10.179, 2.712, 9.553], [5.983, 9.647, 5.998], [6.312, 3.161, 9.266], [10.098, 5.795, 5.244], [0.109, 10.642, 0.475], [7.448, 9.343, 3.09], [6.632, 1.793, 6.637], [2.106, 5.643, 0.494], [5.495, 0.496, 8.403], [10.584, 6.842, 7.851], [3.186, 9.234, 5.23], [8.394, 6.327, 9.876], [6.017, 5.106, 0.249], [6.682, 3.387, 2.247], [2.67, 3.8, 4.536], [10.783, 7.428, 0.624], [3.862, 3.682, 1.929], [7.911, 7.105, 1.321], [10.434, 4.128, 7.005]], "O": [[4.236, 9.671, 10.3], [6.621, 9.888, 0.508], [5.314, 8.159, 4.225], [6.049, 0.692, 2.372], [4.158, 2.703, 7.631], [1.852, 5.533, 6.28], [1.033, 10.806, 5.027], [2.429, 1.481, 3.158], [5.986, 7.675, 10.213], [2.665, 0.788, 6.618], [7.863, 10.553, 7.711], [10.004, 9.45, 7.725], [7.399, 1.647, 4.358], [0.928, 8.863, 9.509], [0.514, 5.795, 2.766], [10.198, 1.434, 7.211], [4.696, 7.24, 6.788], [1.554, 2.782, 8.017], [9.733, 7.728, 3.152], [7.945, 7.87, 7.709], [2.968, 0.77, 9.124], [3.877, 9.507, 7.672], [4.857, 8.245, 1.603], [10.067, 2.317, 1.238], [10.736, 0.609, 3.047], [10.493, 4.731, 0.538], [8.476, 9.38, 5.494], [1.401, 9.104, 7.021], [8.187, 5.419, 7.246], [3.131, 7.274, 3.244], [7.537, 7.256, 4.347], [5.317, 5.636, 8.421], [9.271, 8.908, 10.353], [4.846, 2.297, 3.994], [5.337, 5.876, 2.729], [8.1, 3.526, 5.495], [0.983, 7.709, 4.557], [8.508, 0.433, 1.517], [1.607, 2.966, 0.446], [1.917, 9.663, 2.917]], "Si": [[0.561, 5.951, 1.146], [2.842, 4.0, 0.619], [10.715, 6.718, 3.943], [2.137, 10.222, 6.138], [5.339, 4.476, 9.593], [9.147, 7.394, 0.14], [5.489, 4.487, 1.856], [4.721, 7.35, 2.953], [8.775, 6.566, 8.214], [1.426, 0.248, 3.445], [8.536, 9.207, 7.096], [9.055, 4.649, 6.106], [10.116, 0.698, 1.516], [6.411, 0.095, 7.031], [0.398, 8.438, 8.048], [2.317, 8.454, 3.982], [10.775, 2.758, 7.959], [6.259, 2.078, 3.19], [0.022, 3.174, 0.109], [8.139, 7.767, 2.908], [5.384, 8.891, 0.226], [7.153, 10.496, 1.909], [6.92, 6.515, 10.867], [3.411, 2.812, 3.416], [0.031, 9.073, 10.854], [6.859, 8.806, 4.673], [5.675, 2.204, 8.071], [4.478, 8.779, 6.29], [0.255, 5.653, 6.675], [2.893, 5.821, 9.882], [2.816, 1.818, 7.866], [4.131, 10.51, 8.924]]}}, "run_times": ["melt and quench on the learned potential PET-MAD-S 1.6, 6 runs (99 to 102 atoms): 3,271 to 5,141 s each on 4 vCPUs (AMD EPYC, Intel Xeon).", "r²SCAN+rVV10 relaxation in VASP, 6 runs (99 to 102 atoms): 239 to 806 s each on 16 vCPUs (AMD EPYC, Intel Xeon).", "r²SCAN response to a field in VASP, 4 runs (99 to 102 atoms): 588 to 1,860 s each on 16 vCPUs (AMD EPYC, Intel Xeon).", "r²SCAN+rVV10 force constants in VASP, 4 runs (99 to 102 atoms): 359 to 675 s each on 16 vCPUs (AMD EPYC, Intel Xeon).", "r²SCAN+rVV10 elastic constants in VASP, 6 runs (99 to 102 atoms): 588 to 1,296 s each on 16 vCPUs (AMD EPYC, Intel Xeon).", "HSE06 levels in VASP, 4 runs (99 to 102 atoms): 110 to 130 s each on 16 vCPUs (AMD EPYC, Intel Xeon).", "r²SCAN optical spectrum in VASP, 4 runs (99 to 102 atoms): 362 to 762 s each on 16 vCPUs (AMD EPYC, Intel Xeon)."]}